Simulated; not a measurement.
{"formula": "YSnBi2", "space_group": "P4/mmm", "property": "Bader charges", "method": {"name": "r²SCAN+rVV10, with Bader's analysis of the density", "program": "our DFT code", "known_error": "In our tests on over 100 crystals, our DFT code's and VASP's mean charges of an element differed by 0.01 e in the median, and by about 0.3 e at most, in perchlorates, where our DFT code's match a calculation with all the electrons."}, "notes": ["A Bader charge is not an oxidation state: in a salt it's usually smaller, and in an alloy it also counts how the atoms share the space.", "Our own script averages the atoms' charges, and gives any maximum of the density on a bond between two like atoms of a non-metal or metalloid to those atoms.", "Electrons between the atoms, as in an electride, count as an atom's unless the density has a maximum there.", "The values leave out spin–orbit coupling."], "values": {"mean_charges_e": {"Y": 1.55, "Sn": -0.09, "Bi": -0.73}, "mean_basin_volumes_Å3": {"Y": 17.9, "Sn": 28.6, "Bi": 34.4}}, "structure": {"cell": {"a": 4.227, "c": 6.45}, "sites": [["Y", "1a", 0, 0, 0], ["Sn", "1b", 0, 0, 0.5], ["Bi", "2h", 0.5, 0.5, 0.243]], "relaxed_in": "r²SCAN+rVV10", "starting_structure": "a calculated one from the Alexandria database"}, "ground_state": {"method": "r²SCAN+rVV10", "program": "our DFT code", "energy_above_hull_meV_per_atom": 147, "magnetic_order": "none"}, "run_times": {"this_property": ["Our DFT code, r²SCAN+rVV10 single point with Bader charges (4 atoms, 1,792 k-points): 27 s on 4 vCPUs (AMD EPYC)."]}}